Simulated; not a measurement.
{"formula": "KCr5Se8", "space_group": "C2/m", "property": "refractive index and optical absorption", "method": {"name": "r²SCAN by independent particles, moved to HSE06's gap, without excitons, local fields, phonons or spin–orbit coupling", "program": "dft", "known_error": "We have no test on magnets, and in our tests on 54 other crystals with direct gaps over 1.2 eV, it missed the refractive index measured below the gap by 3% on average."}, "notes": ["In a magnet one shift for all transitions is crude, and those within an ion's own shell, which colour many such crystals, are missing.", "HSE06 can open a false gap in a magnetic chalcogenide, pnictide or intermetallic compound of V, Cr, Fe, Co or Ni that is really a metal, or make a real gap far too wide: in one of our tests three times the measured one.", "The onsets share the error of HSE06's gap. In our tests on 44 magnetic insulators of 3d metals, HSE06 missed the measured gap, mostly an edge of absorption, by 0.7 eV on average, and was usually too wide.", "Coordinates of k are in the reciprocal axes of the conventional cell.", "The remaining notes are on the crystal's structure and ground state.", "r²SCAN can choose the wrong magnetic order, or give one to a crystal that really has none."], "caution": "The crystal's structure or ground state is in some doubt; see the notes after the results.", "structure": {"cell": {"a": 18.958, "b": 3.677, "c": 9.103, "beta": 105.41}, "sites": [["K", "2a", 0, 0, 0], ["Cr", "2d", 0, 0.5, 0.5], ["Cr", "4i", 0.1579, 0, 0.4745], ["Cr", "4i", 0.2045, 0, 0.8343], ["Se", "4i", 0.0761, 0, 0.6509], ["Se", "4i", 0.2619, 0, 0.3442], ["Se", "4i", 0.3298, 0, 0.0115], ["Se", "4i", 0.4162, 0, 0.677]], "relaxed_in": "r²SCAN", "starting_structure": "a calculated one from the Materials Project"}, "values": {"refractive_index_at_long_wavelengths": 3.29, "electronic_permittivity": 10.8, "refractive_index_at_589_nm": 3.32, "refractive_index_at_589_nm_by_polarisation": {"at 18° from c": 2.91, "along b": 3.38, "at 34° from a": 3.64}, "birefringence_at_long_wavelengths": 0.196, "birefringence_at_589_nm": 0.733, "abbe_number": null, "onset_of_direct_absorption_at_1_per_μm_eV": 1.23, "onset_above_band_gap_eV": 0.3, "onset_of_direct_absorption_at_10_per_μm_eV": 1.4, "direct_absorption_at_589_nm_per_μm": 29, "efficiency_of_an_ideal_solar_cell_0.5_μm_thick_by_direct_absorption_percent": 22.3}, "ground_state": {"method": "r²SCAN", "program": "dft", "energy_above_hull_meV_per_atom": 0, "magnetic_order": "ferromagnetic"}, "notes_on_the_results": {"notes": ["Every transition is moved up by 0.42 eV, which makes the least direct gap 1.23 eV, as in HSE06. The band gap in HSE06 is 0.93 eV, and without phonons nothing is absorbed between the two.", "The transition across r²SCAN's least direct gap, at a point near k = (0.14, 0.14, 0.02), is weak: its Kane energy 2|p|²/m is 0.22 eV, as a mean over polarisations. The first transition at that point whose mean Kane energy is 1 eV or more lies 0.93 eV higher.", "Some polarisation reaches 1 per μm at 1.23 eV, and at 1.34 eV all of them do, a spread of 0.11 eV. The first polarisation lies along b and the last at 26° from a, 90° apart.", "Up to 8 eV, the mean ε₂, smoothed, has peaks of 9.3 at 2.0 eV and 9.3 at 3.1 eV.", "Light of 589 nm lies above the direct gap, so the index there is the real part of a complex one, which we haven't tested and which can change fast with the wavelength. The mean index doesn't rise from 656 nm to 486, where it is 3.74 and 3.06, so it has no Abbe number.", "Sunlight (AM1.5G) offers 51.7 mA/cm² above the band gap of 0.93 eV, of which a film 500 nm thick on a mirror, with no reflection at its front, absorbs 38.1 by direct transitions. With only the radiative loss of a perfect absorber with that gap, a film's efficiency would be 22.3%.", "The remaining notes are on the crystal's structure and ground state.", "The gap depends on the magnetic order: on the k-points of the final runs in r²SCAN, an order with opposed spins at +3.5 meV per Cr has a gap about 0.3 eV wider than the given order's.", "Without a U, the gap in r²SCAN of a compound with moments on an open d shell can be several times too narrow."]}, "run_times": {"this_property": ["HSE06 single point with band energies (14 atoms, 36 k-points, bands at 8 k-points, spin-polarised): 97 s on 16 vCPUs (AMD EPYC).", "PBEsol+U single point, 6 runs (14 atoms, 10 k-points, spin-polarised): 9 to 18 s each on 4 vCPUs (AMD EPYC), summing to 86 s.", "PBEsol+U search for the lowest filling of the orbitals (14 atoms, 10 k-points, spin-polarised, light settings): 22 s on 4 vCPUs (AMD EPYC).", "HSE06 single point with band energies (14 atoms, 36 k-points, bands at 8 k-points, spin-polarised): 12 min on 16 vCPUs (AMD EPYC).", "r²SCAN single point with independent-particle optics, 2 runs (14 atoms, 150 k-points, spin-polarised): 61 s (1 k-point for the optics, 46 empty bands) and 15 min (83 empty bands) on 16 vCPUs (AMD EPYC).", "Together these used 8.1 vCPU-hours."]}}